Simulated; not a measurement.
{"formula": "B4C", "space_group": "Cm", "property": "a dopant's or impurity's charge states, levels and formation energy", "of": {"defect": "Te on C's site", "site": ["C", "2a", 0.1965, 0, 0.9944]}, "series": ["Guests on C's site in B4C (Cm)", "Te on C's site in different crystals"], "results": {"r²SCAN": {"method": {"name": "r²SCAN supercell at one k-point, searched from several starting structures in PBEsol, corrected for its size, and set against HSE06's band edges, with the energies of the states that are stable or nearly so from a larger supercell of 315 atoms", "program": "VASP 6.6.1 for the supercells and the alignment of the band edges, and our DFT code for the host's permittivities, gap in HSE06 and competing phases, with our own scripts for the search, the relaxations and the size correction", "known_error": "As it's run here, against 16 measured levels of s and p elements on a site (12 in Si or Ge), this method was 0.09 eV off on average, or 7% of the gap (34% at worst), where guessing mid-gap is 31% off. That passed our mark. It gave no value for 2 more. The tests of the method as it's run here weren't blind: the calculation, and our rules for which values count, were refined after results on those cases had been seen, though nothing was fitted to them. Formation energies were checked only for 8 interstitial 3d metals in Si, and were 0.43 eV (16%) from measured ones on average, and mostly too low.", "formation_energies": "They are VASP's, all lowered by 0.06 eV, which is our DFT code's difference from it on single points at a charge of +2, each with its own elements. That is because VASP's PAW files here are lighter."}, "values": {"host_band_gap_in_HSE06_eV": 3.8, "stable_charges": [2, 0, -2], "further_charges_may_be_stable": true, "transition_levels": [{"charges": "+2/0", "above_valence_band_eV": 2.17, "below_conduction_band_eV": 1.63}, {"charges": "0/-2", "above_valence_band_eV": 2.84, "below_conduction_band_eV": 0.95}], "formation_energy_with_fermi_level_at_valence_band_top_eV": {"+2": 4.02, "+1": 6.2, "0": 8.35, "-1": 11.4, "-2": 14.04, "-3": 18.22}, "formation_energy_with_fermi_level_in_mid_gap_eV": 7.82, "growth_for_these_energies": {"favours_the_defect": "most", "chemical_potentials_from_elements_at_0_K_eV": {"Te": 0.0, "C": -0.55}, "in_equilibrium_with": ["elemental Te", "solid B₁₃C₂ from the Materials Project"]}, "capture_of_a_carrier": {"charge_before": 0, "captures": "hole", "zero_phonon_line_eV": 2.16, "relaxation_energy_eV": 0.72, "mean_phonon_energy_meV": 69, "huang_rhys_factor": null, "classical_barrier_to_nonradiative_capture_eV": 0.72, "emission_peak_if_radiative_eV": 1.44, "emission_width_at_300_K_eV": 0.56}}, "bader_charges": {"method": "Bader's partition of r²SCAN's density in our DFT code, on VASP's structures and spins, in units of e. They are usually much smaller than formal charges.", "by_the_cell's_charge": {"+2": {"guest": -0.15, "atom_that_it_replaces": -2.07, "nearest_neighbours": [{"element": "B", "count": 6, "mean_charge": 0.06, "in_the_perfect_crystal": 0.59}]}, "0": {"guest": 0.0, "atom_that_it_replaces": -2.07, "nearest_neighbours": [{"element": "B", "count": 6, "mean_charge": 0.03, "in_the_perfect_crystal": 0.59}]}, "−2": {"guest": 0.31, "atom_that_it_replaces": -2.07, "nearest_neighbours": [{"element": "B", "count": 3, "mean_charge": 0.14, "in_the_perfect_crystal": 0.7}, {"element": "C", "count": 1, "mean_charge": -2.22, "in_the_perfect_crystal": -2.66}]}}}, "second_code": {"method": "Our DFT code repeated the stable states in r²SCAN as single points on VASP's structures and spins, with its own PAW files and its own energies of the elements. It then searched each for a lower electronic state, with the spin free and the atoms held. The structures, the band edges, any change in a larger supercell and any hydrogen-like estimate are taken from the first calculation, so those aren't checked.", "levels_above_valence_band": {"(+2/0)": {"VASP_eV": 2.17, "dft_eV": 2.16, "difference_as_percent_of_the_gap": -0.3}, "(0/−2)": {"VASP_eV": 2.84, "dft_eV": 2.82, "difference_as_percent_of_the_gap": -0.6}}, "formation_energy_from_the_elements_in_mid_gap": {"VASP_eV": 8.43, "dft_eV": 8.37, "difference_as_percent": -0.8}, "search_by_charge": {"+2": "It found no state more than 0.05 eV lower.", "0": "It found no state more than 0.05 eV lower.", "−2": "It found no state more than 0.05 eV lower."}}, "g0w0": {"method": "Our DFT code ran G₀W₀ from r²SCAN, without spin–orbit coupling, on the host's own cell, with a k-mesh of 4×4×4, and on the defect's closed shells, with the supercell's 120 sites and one k-point. A closed shell's quasiparticle gives the level with the atoms held, and our own code corrects that for the cell's size, taking its charge as a point. VASP's energy of the relaxation that follows is added where an electron leaves, and subtracted where one arrives. A level that takes several electrons at once is the mean of its steps. These levels weren't converged in the cell's size or checked against measurements, and a d or f level can depend strongly on the functional from which G₀W₀ starts.", "host's_gap_eV": 4.06, "levels": {"(+2/0)": {"r²SCAN's_level_as_percent_of_HSE06's_gap": 57, "G₀W₀'s_level_above_its_valence_band_eV": 2.15, "as_percent_of_its_gap": 53, "steps": [{"from_charge": 2, "to_charge": 1, "G₀W₀'s_level_with_the_atoms_held_eV": 2.63, "r²SCAN's_relaxation_energy_in_the_first_supercell_eV": 0.44, "change_in_a_larger_supercell_eV": -0.02}, {"from_charge": 0, "to_charge": 1, "G₀W₀'s_level_with_the_atoms_held_eV": 1.28, "r²SCAN's_relaxation_energy_in_the_first_supercell_eV": 0.65, "change_in_a_larger_supercell_eV": 0.2}]}, "(0/−2)": {"r²SCAN's_level_as_percent_of_HSE06's_gap": 75, "G₀W₀'s_level_above_its_valence_band_eV": 2.87, "as_percent_of_its_gap": 71, "steps": [{"from_charge": 0, "to_charge": -1, "G₀W₀'s_level_with_the_atoms_held_eV": 3.78, "change_in_a_larger_supercell_eV": -0.01}, {"from_charge": -2, "to_charge": -1, "G₀W₀'s_level_with_the_atoms_held_eV": 2.2, "r²SCAN's_relaxation_energy_in_the_first_supercell_eV": 0.31, "change_in_a_larger_supercell_eV": 0.14}]}}}}, "HSE06": {"method": {"name": "HSE06 supercell at one k-point, with the atoms relaxed from where r²SCAN left them after a search in PBEsol, and corrected for its size, with r²SCAN's changes of energy in a larger supercell of 315 atoms", "program": "Our DFT code, after the semilocal runs in VASP 6.6.1, with our own scripts for the search, the relaxations and the size correction", "known_error": "As it's run here, against 18 measured levels of s and p elements on a site (13 in Si or Ge), this method was 0.08 eV off on average, or 9% of the gap (36% at worst), and mostly too high, where guessing mid-gap is 32% off. That passed our mark. The tests of the method as it's run here weren't blind: the calculation, and our rules for which values count, were refined after results on those cases had been seen, though nothing was fitted to them."}, "values": {"host_band_gap_eV": 3.81, "stable_charges": [2, 0, -2], "further_charges_may_be_stable": true, "transition_levels": [{"charges": "+2/0", "above_valence_band_eV": 2.11, "below_conduction_band_eV": 1.69}, {"charges": "0/-2", "above_valence_band_eV": 2.76, "below_conduction_band_eV": 1.05}]}}, "DD-RSH-CAM": {"method": {"name": "DD-RSH-CAM supercell at one k-point, with the atoms relaxed from where r²SCAN left them after a search in PBEsol, and corrected for its size, with r²SCAN's changes of energy in a larger supercell of 315 atoms", "program": "Our DFT code, after the semilocal runs in VASP 6.6.1, with our own scripts for the search, the relaxations and the size correction", "known_error": "As it's run here, against 16 measured levels of s and p elements on a site (13 in Si or Ge), this method was 0.10 eV off on average, or 10% of the gap (42% at worst), and mostly too high, where guessing mid-gap is 31% off. That passed our mark. It gave no value for 2 more. The tests of the method as it's run here weren't blind: the calculation, and our rules for which values count, were refined after results on those cases had been seen, though nothing was fitted to them."}, "values": {"host_band_gap_eV": 4.02, "stable_charges": [2, 0, -2], "further_charges_may_be_stable": true, "transition_levels": [{"charges": "+2/0", "above_valence_band_eV": 2.21, "below_conduction_band_eV": 1.8}, {"charges": "0/-2", "above_valence_band_eV": 2.86, "below_conduction_band_eV": 1.15}]}}}, "formation_energy_from_the_elements_in_mid_gap": {"about": "The guest comes from its element at 0 K, and any atom that it replaces returns to its own, so no compound limits their chemical potentials. The Fermi level is in the middle of HSE06's gap, and each method has its own lowest charge there. The elements have r²SCAN's structures and magnetic orders in each method, but for weak moments and moves worth under 0.05 eV, and any change that r²SCAN found in a larger supercell is added in each. Unless it's noted otherwise, the r²SCAN and rev-vdW-DF2 values are VASP's, shifted by our DFT code's difference from it on single points in r²SCAN. The HSE06 value comes from the same code and supercells as its levels, with no dispersion forces. The rev-vdW-DF2 value comes from single points in VASP on r²SCAN's structures and spins, at each charge within 0.5 eV of the lowest in r²SCAN. HSE06's and rev-vdW-DF2's formation energies haven't been checked against measurements.", "r²SCAN": {"program": "VASP, shifted towards our DFT code", "charge": 2, "energy_eV": 8.37}, "HSE06": {"program": "our DFT code", "charge": 2, "energy_eV": 8.27, "by_charge_with_fermi_level_at_valence_band_top_eV": {"+2": 4.46, "0": 8.69, "−2": 14.2}}, "rev-vdW-DF2": {"program": "VASP, shifted towards our DFT code", "charge": 2, "energy_eV": 8.41}, "agreement": {"on_the_sign": "they agree", "spread_eV": 0.14, "spread_as_percent_of_the_mean_size": 2}}, "explaining_quantities": {"about": "These are for the first supercell, and the charges that came out stable, except those whose energy is only an estimate. Each functional relaxes from the last one's structure, and stops once it's predicted to gain under 8 meV more (16 in r²SCAN, after its first step), so distances may be a few hundredths of an Å off its own minimum, or still the last one's. One k-point can split bonds that should be equal, by as much as 6% for a soft centre in a narrow gap, and so a splitting of that size doesn't show a real distortion. A guest's move off its site may be false too. Orbitals are Kohn–Sham ones at the supercell's one k-point, which misses the band edges, and count from that functional's own valence-band top with no correction for the cell's charge, so they aren't transition levels. The nearest atoms needn't all be bonded.", "host_band_edges_on_r²SCAN's_structure_with_the_mean_potentials_aligned": {"r²SCAN": {"valence_band_top_eV": 0.0, "conduction_band_bottom_eV": 3.24}, "HSE06": {"valence_band_top_eV": -0.43, "conduction_band_bottom_eV": 3.37}}, "host_static_permittivity_in_r²SCAN_principal_values": [7.3, 8.0, 8.2], "r²SCAN": {"moments_and_shares": "within VASP's atomic spheres", "nearest_atoms_of_the_replaced_atom_Å": {"B": [1.66, 1.73, 1.76, 1.76, 1.76, 1.77]}, "by_charge": {"+2": {"nearest_atoms_Å": {"B": [1.95, 2.13, 2.13, 2.18, 2.19, 2.19]}, "guest_off_its_site_Å": 0.27, "largest_move_of_a_host_atom_Å": 0.52, "the_cell's_moment_μB": 0, "highest_filled_orbital": {"eV": -0.48, "percent_on_the_guest": 1}, "lowest_empty_orbital": {"eV": 2.77, "percent_on_the_guest": 18}}, "0": {"nearest_atoms_Å": {"B": [1.99, 2.09, 2.17, 2.19, 2.24, 2.3]}, "guest_off_its_site_Å": 0.37, "largest_move_of_a_host_atom_Å": 0.81, "the_cell's_moment_μB": 0, "highest_filled_orbital": {"eV": 1.19, "percent_on_the_guest": 4}, "lowest_empty_orbital": {"eV": 3.04, "percent_on_the_guest": 14}}, "-2": {"nearest_atoms_Å": {"B": [2.07, 2.07, 2.08, 2.58, 2.59], "C": [2.08]}, "guest_off_its_site_Å": 0.98, "largest_move_of_a_host_atom_Å": 1.63, "the_cell's_moment_μB": 0, "highest_filled_orbital": {"eV": 1.24, "percent_on_the_guest": 6}, "lowest_empty_orbital": {"eV": 2.96, "percent_on_the_guest": 5}}}}, "HSE06": {"moments_and_shares": "Hirshfeld's and Voronoi's, in our DFT code", "nearest_atoms_of_the_replaced_atom_Å": {"B": [1.66, 1.73, 1.76, 1.76, 1.76, 1.76]}, "by_charge": {"+2": {"nearest_atoms_Å": {"B": [1.96, 2.13, 2.13, 2.18, 2.18, 2.18]}, "guest_off_its_site_Å": 0.27, "largest_move_of_a_host_atom_Å": 0.53, "the_cell's_moment_μB": 0, "highest_filled_orbital": {"eV": -0.53, "percent_on_the_guest": 0}, "lowest_empty_orbital": {"eV": 3.38, "percent_on_the_guest": 12}}, "0": {"nearest_atoms_Å": {"B": [2.0, 2.09, 2.17, 2.18, 2.23, 2.3]}, "guest_off_its_site_Å": 0.37, "largest_move_of_a_host_atom_Å": 0.81, "the_cell's_moment_μB": 0, "highest_filled_orbital": {"eV": 1.26, "percent_on_the_guest": 3}, "lowest_empty_orbital": {"eV": 3.66, "percent_on_the_guest": 10}}, "-2": {"nearest_atoms_Å": {"B": [2.06, 2.07, 2.08, 2.59, 2.6], "C": [2.07]}, "guest_off_its_site_Å": 0.99, "largest_move_of_a_host_atom_Å": 1.64, "the_cell's_moment_μB": 0, "highest_filled_orbital": {"eV": 1.25, "percent_on_the_guest": 4}, "lowest_empty_orbital": {"eV": 3.52, "percent_on_the_guest": 3}}}}, "DD-RSH-CAM": {"moments_and_shares": "Hirshfeld's and Voronoi's, in our DFT code", "nearest_atoms_of_the_replaced_atom_Å": {"B": [1.66, 1.73, 1.76, 1.76, 1.76, 1.76]}, "by_charge": {"+2": {"nearest_atoms_Å": {"B": [1.97, 2.13, 2.13, 2.18, 2.18, 2.19]}, "guest_off_its_site_Å": 0.27, "largest_move_of_a_host_atom_Å": 0.54, "the_cell's_moment_μB": 0, "highest_filled_orbital": {"eV": -0.54, "percent_on_the_guest": 0}, "lowest_empty_orbital": {"eV": 3.59, "percent_on_the_guest": 12}}, "0": {"nearest_atoms_Å": {"B": [2.01, 2.1, 2.17, 2.18, 2.23, 2.29]}, "guest_off_its_site_Å": 0.37, "largest_move_of_a_host_atom_Å": 0.81, "the_cell's_moment_μB": 0, "highest_filled_orbital": {"eV": 1.24, "percent_on_the_guest": 3}, "lowest_empty_orbital": {"eV": 3.86, "percent_on_the_guest": 10}}, "-2": {"nearest_atoms_Å": {"B": [2.07, 2.07, 2.09, 2.59, 2.6], "C": [2.07]}, "guest_off_its_site_Å": 0.99, "largest_move_of_a_host_atom_Å": 1.64, "the_cell's_moment_μB": 0, "highest_filled_orbital": {"eV": 1.23, "percent_on_the_guest": 4}, "lowest_empty_orbital": {"eV": 3.72, "percent_on_the_guest": 3}}}}}, "structure": {"host": {"relaxed_in": "r²SCAN", "relaxed_by": "our DFT code", "cell": {"a": 8.752, "b": 5.594, "c": 5.045, "beta": 118.81}, "sites": [["B", "2a", 0, 0, 0], ["B", "2a", 0.1853, 0, 0.6569], ["B", "2a", 0.3835, 0, 0.6313], ["B", "2a", 0.694, 0, 0.8085], ["B", "4b", 0.0249, 0.1624, 0.324], ["B", "4b", 0.1327, 0.2567, 0.1186], ["B", "4b", 0.251, 0.2543, 0.5142], ["B", "4b", 0.3567, 0.1609, 0.3041], ["C", "2a", 0.1965, 0, 0.9944], ["C", "2a", 0.5729, 0, 0.9234], ["C", "2a", 0.8176, 0, 0.701]], "starting_structure": "a calculated one from the Alexandria database"}, "defect_in_r²SCAN": {"supercell_vectors_Å": [[-4.862, 0.0, 8.841], [-8.752, -5.594, 0.0], [8.752, -5.594, 0.0]], "the_16_nearest_atoms_from_the_guest_by_charge_Å": {"+2": [["B", 0.71, 0.0, -1.81], ["B", 0.45, 1.06, 1.79], ["B", 0.45, -1.06, 1.79], ["B", -2.17, 0.0, 0.23], ["B", -1.25, -1.61, 0.8], ["B", -1.25, 1.61, 0.8], ["B", 2.41, 0.0, -1.6], ["B", 0.18, 2.87, -0.7], ["B", 0.18, -2.87, -0.7], ["B", 1.52, 1.46, -2.11], ["B", 1.52, -1.47, -2.12], ["B", -0.15, 0.0, 3.04], ["C", -1.15, 2.85, -0.15], ["C", -1.15, -2.85, -0.15], ["B", -1.06, -1.45, 2.51], ["B", -1.06, 1.45, 2.51]], "0": [["B", 0.61, -0.23, -1.88], ["B", -1.46, 1.38, 0.59], ["B", 0.42, -1.28, 1.7], ["B", 0.85, 0.46, 1.96], ["B", -1.29, -1.73, 0.6], ["B", -2.29, -0.2, 0.06], ["B", -1.0, 1.21, 2.25], ["B", 0.07, 2.64, -0.84], ["B", 2.33, -0.22, -1.74], ["B", 1.43, 1.23, -2.26], ["B", 1.89, 1.7, 1.55], ["C", -1.28, 2.66, -0.33], ["B", -0.34, -0.26, 2.98], ["B", -1.13, -1.67, 2.34], ["B", 0.11, -3.02, -0.84], ["B", 1.44, -1.68, -2.25]], "-2": [["B", -0.06, 1.69, 1.2], ["B", 1.61, -0.01, -1.31], ["C", -1.84, 0.0, -0.95], ["B", -0.07, -1.69, 1.2], ["B", 1.52, 0.87, 1.9], ["B", 1.52, -0.87, 1.91], ["B", -1.99, -0.03, 1.73], ["B", -2.79, -0.01, 0.25], ["B", -1.92, -1.39, -1.66], ["B", -1.92, 1.38, -1.66], ["C", -0.07, 2.92, 0.19], ["C", -0.07, -2.92, 0.18], ["B", 1.0, 0.93, -2.63], ["B", 1.0, -0.94, -2.63], ["B", -1.42, 1.44, 2.3], ["B", -1.42, -1.47, 2.31]]}}}, "notes": {"on all the methods": ["Charges from +2 to −4 were calculated, in a supercell of 120 atoms whose images lie 10.1 Å apart. There, at one mean-value k-point, away from Γ, VASP relaxed 180 defect structures with PBEsol, and then, with r²SCAN, the best at each charge that the defect held. A relaxation stops, often at its first step in the second functional, once it is predicted to gain under 4 meV more in the first or 8 meV in the second (16 after its first step), and that gain is counted. One that runs out of steps may have up to 50 meV left. The size correction (after Kumagai and Oba) uses a static permittivity of 7.3 to 8.2 by axis. Of the structures in PBEsol, 64 began from random distortions on the reported site, at charges of +2, +1, 0, −1, −2 and −3, and four of these came to no usable end. Where PBEsol left other forms near the best there, the lowest few were relaxed in r²SCAN too. Last, six in PBEsol began from the best structure of a nearby charge. That stage, with its finds carried to nearby charges, lowered the first supercell's own state by 0.06 eV at −1. Each of three sites of C had its own search through the charges. The numbers here are for the site C1, on which the defect costs least in r²SCAN, to within 0.05 eV, at a charge of 0.", "The levels on the other sites are only for information, and are from r²SCAN's energies in the first supercell, counted from HSE06's valence-band top. On C2 it costs 0.48 eV more in mid-gap, and has (+4/+2) at 0.11 eV; (+2/+1) at 1.58 eV; (+1/0) at 2.47 eV. On C3 it costs 1.22 eV more in mid-gap, and has (+4/+2) at 0.41 eV; (+2/+1) at 1.92 eV; (+1/0) at 2.52 eV; (0/−1) at 2.81 eV; (−1/−2) at 3.34 eV.", "Only the nearest neighbours are listed, so longer bonds may be left out.", "An element's sites are numbered in the order in which the structure lists them.", "Every value leaves out spin–orbit coupling, which in r²SCAN hardly changes the host's gap.", "The host was relaxed with its symmetry kept. On a coarser k-mesh that both codes took, VASP's gap with the supercell's PAW files differs from our DFT code's in HSE06 by −0.003 eV (−0.1%), and in DD-RSH-CAM by −0.001 eV (+0.0%).", "DD-RSH-CAM's share of exact exchange comes from the electronic permittivity in r²SCAN, and wasn't made self-consistent. Fitted to the screening in the random-phase approximation on r²SCAN's bands, its inverse range is 1.51 Å⁻¹.", "The search can still miss a lower structure. In 91 settled defects of a random sample, twelve further random starting structures at each charge that they held lowered the least energy at some Fermi level by over 0.1 eV in 11, in r²SCAN's first supercell. The median of those falls was 0.4 eV (17% of the gap), and the largest 1.9 eV. Counting unstable charges too, 27 of 424 states fell by over 0.1 eV. This record's values include no such further random structures.", "At a charge of −1, the stage with random starts replaced the search's earlier state, for a gain of under 0.5 eV. That earlier state didn't go on to any larger supercell or hybrid, where it could be the lower. ", "To scale any error here, 0.1 eV is 2.6% of this crystal's gap in HSE06. The tests and other runs of ours that the methods' notes cite mostly used earlier builds of the programs."], "on r²SCAN": ["Aligned by the mean electrostatic potential, HSE06's valence-band top lies 0.43 eV below r²SCAN's, and its conduction-band bottom 0.13 eV above r²SCAN's, whose gap is 3.24 eV with the supercell's settings. Unless it is said below, a deep level stays put while those edges move, so its depth changes by that edge's shift.", "With r²SCAN, VASP also relaxed the states that are stable or nearly so in a larger supercell, of 315 atoms whose images lie 13.3 Å apart, and corrected them likewise. That changed their energies by −0.25 eV at +2, −0.27 eV at +1, −0.07 eV at 0, −0.08 eV at −1 and +0.06 eV at −2. The results include those changes, while the structures are the first cell's. Any other charge takes the change of the nearest one that was repeated. Counting from the valence-band top, the first cell alone gave (+2/0) at 2.07 eV; (0/−2) at 2.78 eV. A still larger cell might move the formation energy by up to as much again, either way.", "The level (+2/0) takes more than one electron at once, but there the charge +1 lies 0.01 eV higher, so near that a negative U isn't shown. The level (0/−2) takes more than one electron at once (negative U), and there the charge −1 lies 0.21 eV higher.", "At a charge of +2, it has 6 B at 1.95 to 2.19 Å, where C had 6 B at 1.66 to 1.76 Å, and lies 0.3 Å off the site. At a charge of 0, it has 6 B at 1.99 to 2.30 Å, where C had 6 B at 1.66 to 1.76 Å, and lies 0.4 Å off the site, and one B atom has moved 0.8 Å away from the defect's site. At a charge of −2, it has 3 B at 2.07 Å and 1 C at 2.08 Å, where C had 6 B at 1.66 to 1.76 Å (of which 3 B are now 2.58 to 2.64 Å away), and lies 1.0 Å off the site, and one B atom has moved 1.6 Å away from the defect's site.", "At a charge of 0 the defect can capture a hole from the valence-band top, which frees 2.16 eV. The atoms then move, by 4.1 amu^½ Å in mass-weighted distance, and give 0.72 eV to phonons, so the emission peaks at 1.44 eV. That relaxation includes its change of +0.07 eV from the first supercell to the larger one in r²SCAN, since that cell changed the two charges' energies unequally. Of the first supercell's 0.65 eV, 0.06 eV is the correction for the cell's size, mostly for the ions' polarisation beyond it. The motion and its forces are only those within the cell. By the forces that set off that motion, the phonons' mean energy is 69 meV. That makes the band 0.53 eV wide at half its height in the cold, and 0.56 eV at 300 K. The two states' parabolas cross 0.72 eV up, which is the classical barrier to capture without light. Any error in HSE06's gap passes into these energies. This capture is at the level (+1/0), 2.16 eV above the valence-band top and 1.64 eV below the conduction-band bottom. That isn't among the levels above, since the state at a charge of +1 misses being stable by 0.01 eV where it comes nearest. In that state, with one unpaired electron and 46% of the atoms' spin on two B and one Te, it has 6 B at 1.95 to 2.28 Å, where C had 6 B at 1.66 to 1.76 Å, and lies 0.4 Å off the site. Stiff modes rule the phonons' mean energy, and far softer ones the atoms' motion, so that Huang–Rhys factor can't be trusted. In our tests of an earlier version of this method in GaN, emission peaks were 0.15 to 0.9 eV too low, or 4 to 26% of its gap.", "With the Fermi level at the valence-band top, the formation energy is 23.27 eV at a charge of −4. By these runs that charge is never stable, and in a larger cell the defect may not keep it.", "The supercell's shape and volume were held, and the strain around this Te reaches its images, so the formation energies may be too high or too low.", "The size correction reaches 1.6 eV in the first supercell, so the energy at a charge of +2 is less sure. HSE06 often makes so wide a gap too narrow, by a few tenths of an eV or, in the widest, by over 2 eV, so levels may lie further from one edge or both than is given, and one just inside the true gap may be missed. The edges' error also passes into the formation energies of charged states, and of those with a shallow or localised carrier.", "The chemical potentials rest on energies at 0 K in r²SCAN, by our DFT code, of the elements, the host and any competing phases, each relaxed within its symmetry and searched for lower magnetic states in small cells. Those phases were picked from lists of known and predicted crystals by earlier calculations and learned potentials' estimates, so one may have been missed. Unmeasured cells that seem to be only the host with a little of the guest weren't counted."], "on HSE06": ["Our DFT code then relaxed the perfect cell and seven of the defect's structures in HSE06, on the same lattice. The perfect cell's atoms hardly moved. The valence-band top and the gap of 3.81 eV are HSE06's by our DFT code for the crystal's own cell, whose atoms were relaxed likewise, but on a k-mesh and with its symmetry kept. That widened the gap by 0.01 eV.", "At each structure's end our DFT code searched for a lower electronic state, with the net spin free. The atoms were held in that search, so it can miss a state that is lower only once they have moved. At a charge of −4 the state that counts is that search's, with no net spin, and lies 0.11 eV below the state with two unpaired electrons from which the search began, which is part of its gain on relaxing.", "With r²SCAN, VASP also relaxed the states that are stable or nearly so in a larger supercell, of 315 atoms whose images lie 13.3 Å apart, and corrected them likewise. That changed their energies by −0.25 eV at +2, −0.27 eV at +1, −0.07 eV at 0, −0.08 eV at −1 and +0.06 eV at −2. HSE06 wasn't run in that cell, and its energies at those charges are given the same changes. Any other charge takes the change of the nearest one that was repeated.", "As the Fermi level rises through the gap, the defect's charge goes from +2 to 0, then −2. (+2/0) lies 2.11 eV above the valence-band top and 1.69 eV below the conduction-band bottom. It takes more than one electron at once, but there the charge +1 lies 0.06 eV higher, so near that a negative U isn't shown. (0/−2) lies 2.76 eV above the valence-band top and 1.05 eV below the conduction-band bottom. It takes more than one electron at once (negative U), and there the charge −1 lies 0.27 eV higher.", "Counting from the valence-band top, the study from r²SCAN's energies, in HSE06's gap of 3.80 eV on r²SCAN's structure, has (+2/0) at 2.17 eV; (0/−2) at 2.84 eV.", "At a charge of +2, it has 6 B at 1.96 to 2.18 Å, where C had 6 B at 1.66 to 1.76 Å, and lies 0.3 Å off the site. At a charge of 0, it has 6 B at 2.00 to 2.30 Å, where C had 6 B at 1.66 to 1.76 Å, and lies 0.4 Å off the site, and one B atom has moved 0.8 Å away from the defect's site. At a charge of −2, it has 3 B at 2.07 Å and 1 C at 2.07 Å, where C had 6 B at 1.66 to 1.76 Å (of which 3 B are now 2.59 to 2.64 Å away), and lies 1.0 Å off the site, and one B atom has moved 1.6 Å away from the defect's site.", "The defect's own relaxation in HSE06 gained 0.01 eV at +2, 0.01 eV at +1, 0.01 eV at 0, 0.01 eV at −1, 0.01 eV at −2, 0.01 eV at −3 and 0.14 eV at −4.", "The following capture's numbers are only for information, and aren't settled, since one of its two states isn't counted as stable. At a charge of 0 the defect can capture a hole from the valence-band top, which frees 2.05 eV. The atoms then move, by 4.2 amu^½ Å in mass-weighted distance, and give 0.75 eV to phonons, so the emission peaks at 1.30 eV. That relaxation includes its change of +0.07 eV from the first supercell to the larger one in r²SCAN, since that cell changed the two charges' energies unequally. Of the first supercell's 0.68 eV, 0.06 eV is the correction for the cell's size, mostly for the ions' polarisation beyond it. The motion and its forces are only those within the cell. By the forces that set off that motion, the phonons' mean energy is 71 meV, and so the Huang–Rhys factor is 11. That makes the band 0.54 eV wide at half its height in the cold, and 0.58 eV at 300 K. The two states' parabolas cross 0.57 eV up, which is the classical barrier to capture without light. Any error in HSE06's gap passes into these energies. This capture is at the level (+1/0), 2.05 eV above the valence-band top and 1.76 eV below the conduction-band bottom. That isn't among the levels above, since the state at a charge of +1 misses being stable by 0.06 eV where it comes nearest. In that state, with one unpaired electron and 42% of the atoms' spin on two B and one Te, it has 6 B at 1.96 to 2.28 Å, where C had 6 B at 1.66 to 1.76 Å, and lies 0.4 Å off the site.", "HSE06 often makes so wide a gap too narrow, by a few tenths of an eV or, in the widest, by over 2 eV, so levels may lie further from one edge or both than is given, and one just inside the true gap may be missed."], "on DD-RSH-CAM": ["Our DFT code then relaxed the perfect cell and seven of the defect's structures in DD-RSH-CAM, on the same lattice. The perfect cell's atoms hardly moved. The valence-band top and the gap of 4.02 eV are DD-RSH-CAM's by our DFT code for the crystal's own cell, whose atoms were relaxed likewise, but on a k-mesh and with its symmetry kept. That narrowed the gap by 0.01 eV. DD-RSH-CAM's share of exact exchange falls from 100% at short range to 15% at long range, which is the inverse of the crystal's electronic permittivity, and is half way between at 0.3 Å.", "At each structure's end our DFT code searched for a lower electronic state, with the net spin free. The atoms were held in that search, so it can miss a state that is lower only once they have moved. At a charge of −4 the state that counts is that search's, with no net spin, and lies 0.11 eV below the state with two unpaired electrons from which the search began, which is part of its gain on relaxing.", "With r²SCAN, VASP also relaxed the states that are stable or nearly so in a larger supercell, of 315 atoms whose images lie 13.3 Å apart, and corrected them likewise. That changed their energies by −0.25 eV at +2, −0.27 eV at +1, −0.07 eV at 0, −0.08 eV at −1 and +0.06 eV at −2. DD-RSH-CAM wasn't run in that cell, and its energies at those charges are given the same changes. Any other charge takes the change of the nearest one that was repeated.", "As the Fermi level rises through the gap, the defect's charge goes from +2 to 0, then −2. (+2/0) lies 2.21 eV above the valence-band top and 1.80 eV below the conduction-band bottom. It takes more than one electron at once, but there the charge +1 lies 0.06 eV higher, so near that a negative U isn't shown. (0/−2) lies 2.86 eV above the valence-band top and 1.15 eV below the conduction-band bottom. It takes more than one electron at once (negative U), and there the charge −1 lies 0.25 eV higher.", "Counting from the valence-band top, the study from r²SCAN's energies, in HSE06's gap of 3.8 eV, has (+2/0) at 2.17 eV; (0/−2) at 2.84 eV. That puts (+2/0) 1.63 eV and (0/−2) 0.95 eV below HSE06's conduction-band bottom.", "At a charge of +2, it has 6 B at 1.97 to 2.19 Å, where C had 6 B at 1.66 to 1.76 Å, and lies 0.3 Å off the site. At a charge of 0, it has 6 B at 2.01 to 2.29 Å, where C had 6 B at 1.66 to 1.76 Å, and lies 0.4 Å off the site, and one B atom has moved 0.8 Å away from the defect's site. At a charge of −2, it has 3 B at 2.08 Å and 1 C at 2.07 Å, where C had 6 B at 1.66 to 1.76 Å (of which 3 B are now 2.59 to 2.63 Å away), and lies 1.0 Å off the site, and one B atom has moved 1.6 Å away from the defect's site.", "The defect's own relaxation in DD-RSH-CAM gained 0.01 eV at +2, 0.01 eV at +1, 0.01 eV at 0, 0.01 eV at −1, 0.01 eV at −2, 0.01 eV at −3 and 0.14 eV at −4.", "The following capture's numbers are only for information, and aren't settled, since one of its two states isn't counted as stable. At a charge of 0 the defect can capture a hole from the valence-band top, which frees 2.15 eV. The atoms then move, by 4.2 amu^½ Å in mass-weighted distance, and give 0.74 eV to phonons, so the emission peaks at 1.41 eV. That relaxation includes its change of +0.07 eV from the first supercell to the larger one in r²SCAN, since that cell changed the two charges' energies unequally. Of the first supercell's 0.67 eV, 0.06 eV is the correction for the cell's size, mostly for the ions' polarisation beyond it. The motion and its forces are only those within the cell. By the forces that set off that motion, the phonons' mean energy is 71 meV, and so the Huang–Rhys factor is 11. That makes the band 0.54 eV wide at half its height in the cold, and 0.58 eV at 300 K. The two states' parabolas cross 0.67 eV up, which is the classical barrier to capture without light. Any error in DD-RSH-CAM's gap passes into these energies. This capture is at the level (+1/0), 2.15 eV above the valence-band top and 1.86 eV below the conduction-band bottom. That isn't among the levels above, since the state at a charge of +1 misses being stable by 0.06 eV where it comes nearest. In that state, with one unpaired electron and 42% of the atoms' spin on two B and one Te, it has 6 B at 1.96 to 2.28 Å, where C had 6 B at 1.66 to 1.76 Å, and lies 0.4 Å off the site."]}, "run_times": ["HSE06 single point, with a search for lower states, in our DFT code, 2 runs (120 atoms): 161 to 200 s each on 8 vCPUs (AMD EPYC).", "HSE06 relaxation, with a search for lower states, in our DFT code, 9 runs (120 atoms): 82 to 1,117 s each on 8 vCPUs (AMD EPYC, Intel Xeon).", "HSE06 band edges of the host in our DFT code (15 atoms): 17 s on 16 vCPUs (AMD EPYC).", "HSE06 relaxation of the host's own cell in our DFT code (15 atoms): 28 s on 8 vCPUs (AMD EPYC).", "HSE06 band edges of the host in our DFT code (15 atoms): 174 s on 8 vCPUs (Intel Xeon).", "DD-RSH-CAM single point, with a search for lower states, in our DFT code, 2 runs (120 atoms): 174 to 243 s each on 8 vCPUs (AMD EPYC).", "DD-RSH-CAM relaxation, with a search for lower states, in our DFT code, 9 runs (120 atoms): 95 to 3,293 s each on 8 vCPUs (AMD EPYC, Intel Xeon).", "DD-RSH-CAM band edges of the host in our DFT code (15 atoms): 22 s on 16 vCPUs (AMD EPYC).", "DD-RSH-CAM relaxation of the host's own cell in our DFT code (15 atoms): 44 s on 8 vCPUs (AMD EPYC).", "DD-RSH-CAM band edges of the host in our DFT code (15 atoms): 63 s on 8 vCPUs (AMD EPYC).", "HSE06 single point of a reference in our DFT code, 2 runs (3 to 4 atoms): 16 to 32 s each on 8 vCPUs (AMD EPYC).", "r²SCAN single point, with a search for lower states, in our DFT code, 4 runs (120 atoms): 41 to 59 s each on 8 vCPUs (AMD EPYC).", "r²SCAN single point of a reference in our DFT code, 2 runs (3 to 4 atoms): 4 to 6 s each on 8 vCPUs (AMD EPYC).", "G₀W₀ of the host in our DFT code (15 atoms): 17 s on 16 vCPUs (AMD EPYC).", "G₀W₀ of a doped supercell in our DFT code, 3 runs (120 atoms): 55 to 67 s each on 16 vCPUs (Intel Xeon)."]}